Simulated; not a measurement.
{"formula": "Zr6AlTe2", "space_group": "P-62m", "property": "Bader charges", "method": {"name": "r²SCAN, with Bader's analysis of the density", "program": "our DFT code", "known_error": "In our tests on over 100 crystals, our DFT code's and VASP's mean charges of an element differed by 0.01 e in the median, and by about 0.3 e at most, in perchlorates, where our DFT code's match a calculation with all the electrons."}, "notes": ["Sites are numbered by element in the order of the structure's list, and are given only where an element's atoms differ by 0.05 e or more.", "A Bader charge is not an oxidation state: in a salt it's usually smaller, and in an alloy it also counts how the atoms share the space.", "Our own script averages the atoms' charges, and gives any maximum of the density on a bond between two like atoms of a non-metal or metalloid to those atoms.", "Electrons between the atoms, as in an electride, count as an atom's unless the density has a maximum there.", "The values leave out spin–orbit coupling."], "structure": {"cell": {"a": 7.597, "c": 3.984}, "sites": [["Zr", "3f", 0.4066, 0, 0], ["Zr", "3g", 0.7559, 0, 0.5], ["Al", "1a", 0, 0, 0], ["Te", "2d", "1/3", "2/3", 0.5]], "relaxed_in": "r²SCAN", "starting_structure": "a calculated one from the Alexandria database"}, "values": {"mean_charges_e": {"Zr": 0.83, "Al": -1.54, "Te": -1.72}, "charges_of_unlike_sites_e": {"Zr1": 0.86, "Zr2": 0.8}, "mean_basin_volumes_Å3": {"Zr": 19.0, "Al": 22.7, "Te": 31.1}}, "ground_state": {"method": "r²SCAN", "program": "our DFT code", "energy_above_hull_meV_per_atom": 5, "magnetic_order": "none"}, "run_times": {"this_property": ["Our DFT code, r²SCAN single point with Bader charges (9 atoms, 637 k-points): 46 s on 4 vCPUs (AMD EPYC)."]}}